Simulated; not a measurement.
{"formula": "NaBa4Sb3O12", "space_group": "Im-3m", "property": "the electronic and static permittivities, Born charges and optical vibrations at Γ", "method": {"name": "the dielectric response, starting from the crystal as relaxed in revPBE+D3", "program": "our DFT code", "run_in": "revPBE+D3", "as_run": ["Our DFT code calculated the response to a field and the vibrations at Γ by perturbation theory in revPBE+D3, for the relaxed crystal."], "by_quantity": ["birefringence: revPBE+D3, of the electrons alone, at long wavelengths; in size", "refractive index: revPBE+D3, of the electrons alone, at long wavelengths"], "in_general": "Perturbation theory gives the electronic permittivity and, except in most magnets, the Born charges. Where it can't take the ground state's functional, another stands in. Harmonic vibrations give the ions' part. Against measurements, r²SCAN's electronic permittivity was typically 5% off (HSE06's 2%), at worst 31% high or 66% low, and the top frequency 3%. Across 120 crystals, r²SCAN's static permittivity was typically 4% off below 20, and 21% above. Our DFT code gives the electrons' response and force constants. A repeat uses VASP. Our own scripts take slopes where runs give only forces or Berry phases, impose symmetry and sum rules, find the modes, and apply Gonze and Lee's formulas."}, "notes": ["Our DFT code calculated the response to a field and the vibrations at Γ by perturbation theory in revPBE+D3, for the relaxed crystal."], "structure": {"cell": {"a": 8.339}, "sites": [["Na", "2a", 0, 0, 0], ["Ba", "8c", 0.25, 0.25, 0.25], ["Sb", "6b", 0, 0.5, 0.5], ["O", "12d", 0.25, 0, 0.5], ["O", "12e", 0.2711, 0, 0]], "relaxed_in": "revPBE+D3", "starting_structure": "a measured one from the Crystallography Open Database"}, "values": {"electronic_permittivity": 4.35, "static_permittivity": 26.7, "refractive_index": 2.087, "birefringence": 0, "lowest_optical_vibration_at_Γ_in_cm⁻¹": 59, "highest_vibration_at_Γ_without_the_longitudinal_shift_in_cm⁻¹": 721, "highest_vibration_at_Γ_with_the_longitudinal_shift_in_cm⁻¹": 744}, "notes_on_the_results": {"notes": ["Electronic permittivity ε∞, with the ions held: 4.35. Well below the gap and above the vibrations, the mean gives a refractive index of 2.087.", "Born charges in e, as means over directions: Na +1.25, Ba +2.79 (principal values +2.33, +3.02 and +3.02), Sb +4.84 (principal values +3.23, +5.65 and +5.65), O1 −2.46 (principal values −4.03, −1.68 and −1.68), O2 −2.03.", "Static permittivity, with the ions free and the cell held: 26.7. Of the 22.4 that the ions add to the mean, 9.24 comes from the vibration at 200 cm⁻¹ (kinetic energy 75% O and 24% Sb), 5.73 from that at 120 cm⁻¹ (58% Ba, 25% Sb and 17% O) and 3.12 from that at 88 cm⁻¹ (86% Ba). The polar vibrations' mean frequency, weighted by what each adds and taken over inverse squares, is 140 cm⁻¹.", "Optical vibrations at Γ, without the longitudinal shift, run from 59 to 721 cm⁻¹, and number 57. The lowest one's kinetic energy is 100% Ba, and the highest one's 84% O and 15% Sb. With the field that a long polar wave brings, the highest frequency in any direction is 744 cm⁻¹."]}, "run_times": {"this_calculation": ["Our DFT code, revPBE+D3 DFPT Γ-point phonons, permittivity and Born charges with their ground state (20 atoms, 4×4×4 k-mesh, 6×6×6 k-mesh for the field's response in a reduced basis): 76 s on 16 vCPUs (AMD EPYC)."]}}